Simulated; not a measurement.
{"formula": "Ni14PtCu", "space_group": "Amm2", "property": "orbital make-up of the electronic states", "method": {"name": "r²SCAN, with Löwdin's projections of the states", "program": "our DFT code", "known_error": "In our tests on 61 crystals, our DFT code and VASP agreed within 0.05 eV on a centre and 1 point on a share nine times in ten, but another choice of orbitals often changes a share by 10 to 60% of itself, and typically moves a centre by 0.1 eV, or by 0.3 for an early metal's d and 0.7 for a metal's p."}, "notes": ["Our DFT code projects the states on free atoms' orbitals, made orthogonal by Löwdin's method, and our own script averages over energy, so counts and shares are approximate.", "A shell's centre is the mean energy of the middle 80% of its filled states, over all its element's atoms, and its marks are the means around their 10% and 90% points. Its count includes its share of the bonds, so a formally empty shell has one too.", "Energies are from the Fermi level, and states are counted down to −12 eV. A shell may have gaps between its marks, so its centre is a mean and needn't be a level. Weight in a distant band can pull a mark far out, and the centre too.", "Densities of states are of both spins, and are converged to about 5%, except beside narrow peaks and in dips. Those at the Fermi level are averaged over about 0.1 eV, so beside a steep edge they take in its tail.", "The rest of the states lies in shells that aren't named, such as most elements' outer s, or in no orbital, as between the atoms. Most metals' empty p shells aren't projected on, so their neighbours' counts and shares take in part of that weight.", "These states are calculated without spin–orbit coupling, which would split Pt 5d.", "The remaining notes are on the crystal's structure and ground state.", "r²SCAN can give a metal moments that are too large, or that the real one lacks, and can choose the wrong order."], "structure": {"cell": {"a": 8.157, "b": 4.982, "c": 8.649}, "sites": [["Ni", "2a", 0, 0, 0], ["Ni", "2a", 0, 0, 0.4997], ["Ni", "4c", 0.2452, 0, 0.6633], ["Ni", "4c", 0.2471, 0, 0.1651], ["Ni", "4d", 0, 0.2505, 0.2487], ["Ni", "4e", 0.5, 0.2494, 0.582], ["Ni", "8f", 0.2433, 0.2473, 0.4167], ["Pt", "2b", 0.5, 0, 0.8317], ["Cu", "2b", 0.5, 0, 0.3322]], "relaxed_in": "r²SCAN", "starting_structure": "a calculated one from the Alexandria database"}, "values": {"filled_shells": {"Ni 3d": {"electrons_per_atom": 8.8, "centre_eV": -2.26, "lower_mark_eV": -4.3, "upper_mark_eV": -0.7}, "Pt 5d": {"electrons_per_atom": 9.0, "centre_eV": -4.28, "lower_mark_eV": -6.0, "upper_mark_eV": -1.1}, "Cu 3d": {"electrons_per_atom": 9.7, "centre_eV": -3.05, "lower_mark_eV": -4.8, "upper_mark_eV": -1.3}}, "states_at_the_fermi_level_per_eV_per_atom": 1.07, "mean_states_per_eV_per_atom_in_ranges_from_the_fermi_level": {"−1.5 to 0 eV": 1.81, "−0.3 to 0 eV": 1.12, "0 to 0.3 eV": 1.0, "0 to 1.5 eV": 0.65}, "shares_at_the_fermi_level_percent": {"Ni 3d": 86, "Pt 5d": 3, "Cu 3d": 2, "the rest": 9}, "states_at_the_fermi_level_per_eV_per_atom_of_its_element": {"Ni 3d": 1.06, "Pt 5d": 0.49, "Cu 3d": 0.33}}, "ground_state": {"method": "r²SCAN", "program": "our DFT code", "energy_above_hull_meV_per_atom": 39, "magnetic_order": "ferromagnetic"}, "notes_on_the_results": {"notes": ["Within 1.5 eV of the Fermi level the density of states, per eV and atom and averaged over about 0.1 eV, is highest (2.95) at −1.10 eV. Within 1.5 eV of the Fermi level it is lowest (0.29) at the upper end of that range."]}, "run_times": {"this_property": ["Our DFT code, r²SCAN single point with density of states (16 atoms, 320 k-points, 1,800-point k-mesh for the density of states, spin-polarised): 9.8 min on 16 vCPUs (Intel Xeon)."]}}